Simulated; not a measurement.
{"formula": "TlBi(CO3)2", "space_group": "C2/c", "property": "Bader charges", "method": {"name": "r²SCAN, with Bader's analysis of the density", "program": "our DFT code", "known_error": "In our tests on over 100 crystals, our DFT code's and VASP's mean charges of an element differed by 0.01 e in the median, and by about 0.3 e at most, in perchlorates, where our DFT code's match a calculation with all the electrons."}, "notes": ["Sites are numbered by element in the order of the structure's list, and are given only where an element's atoms differ by 0.05 e or more.", "A Bader charge is not an oxidation state: in a salt it's usually smaller, and in an alloy it also counts how the atoms share the space.", "Our own script averages the atoms' charges, and gives any maximum of the density on a bond between two like atoms of a non-metal or metalloid to those atoms.", "The values leave out spin–orbit coupling.", "The remaining notes are on the crystal's structure and ground state.", "With spin–orbit coupling a gap in r²SCAN is usually too narrow, so it needn't be nearer the real one than the gap without."], "values": {"mean_charges_e": {"Tl": 0.86, "Bi": 2.15, "C": 2.34, "O": -1.28}, "charges_of_unlike_sites_e": {"O1": -1.26, "O2": -1.32, "O3": -1.26}, "mean_basin_volumes_Å3": {"Tl": 29.1, "Bi": 17.7, "C": 3.2, "O": 15.4}}, "structure": {"cell": {"a": 9.013, "b": 9.709, "c": 7.256, "beta": 113.35}, "sites": [["Tl", "4e", 0, 0.1174, 0.25], ["Bi", "4e", 0, 0.595, 0.25], ["C", "8f", 0.2262, 0.3869, 0.265], ["O", "8f", 0.0807, 0.3927, 0.1191], ["O", "8f", 0.1786, 0.2107, 0.717], ["O", "8f", 0.2402, 0.0116, 0.6091]], "relaxed_in": "r²SCAN", "starting_structure": "a calculated one from the Alexandria database"}, "ground_state": {"method": "r²SCAN", "program": "our DFT code", "energy_above_hull_meV_per_atom": 5, "magnetic_order": "none"}, "notes_on_the_results": {"notes": ["The remaining notes are on the crystal's structure and ground state.", "Without spin–orbit coupling, a wide gap in r²SCAN of an oxide of Bi is typically within about 10% of the measured edge of absorption."]}, "run_times": {"this_property": ["Our DFT code, r²SCAN single point with Bader charges (20 atoms, 144 k-points): 8 s on 16 vCPUs (AMD EPYC)."]}}